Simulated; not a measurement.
{"formula": "K3Ba2RuO6", "space_group": "C2/m", "property": "band gap", "method": {"name": "HSE06, without phonons or spin–orbit coupling", "program": "dft", "known_error": "In our one test on a magnet of a 4d or 5d metal HSE06's gap was about 2 eV wider than the measured one, and in 44 magnetic insulators of 3d metals it missed by 0.7 eV on average."}, "notes": ["Whether the gap is direct is judged in the zone of the magnetic cell, which is twice as large as the crystal's primitive cell and folds its bands.", "Excitations within a partly filled d shell can absorb light far below this gap.", "The remaining notes are on the crystal's structure and ground state.", "r²SCAN can choose the wrong magnetic order, or give one to a crystal that really has none."], "caution": "The crystal's structure or ground state is in some doubt; see the notes after the results.", "values": {"band_gap_eV": 2.95, "gap_type": "indirect, but nearly direct", "least_direct_gap_eV": 2.97}, "structure": {"cell": {"a": 6.32, "b": 11.029, "c": 6.427, "beta": 109.2}, "sites": [["K", "2a", 0, 0, 0], ["K", "4g", 0, 0.3467, 0], ["Ba", "4h", 0, 0.1679, 0.5], ["Ru", "2d", 0, 0.5, 0.5], ["O", "4i", 0.2989, 0, 0.686], ["O", "8j", 0.1933, 0.3705, 0.6925]], "relaxed_in": "r²SCAN", "starting_structure": "a calculated one from the Alexandria database"}, "ground_state": {"method": "r²SCAN", "program": "dft", "energy_above_hull_meV_per_atom": 36, "band_gap_eV": 1.66, "magnetic_order": "antiferromagnetic"}, "notes_on_the_results": {"notes": ["The remaining notes are on the crystal's structure and ground state.", "The ground state leaves out spin–orbit coupling, which is strong on Ru, and can change or remove the moments, and with them the order and any gap."]}, "run_times": {"this_property": ["HSE06 single point with band energies (24 atoms, 24 k-points, bands at 6 k-points, spin-polarised): 1.8 min on 16 vCPUs (Intel Xeon)."]}}